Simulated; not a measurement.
{"formula": "Hf3N4", "space_group": "R-3m", "property": "band gap under pressure", "method": {"name": "r²SCAN, from cells of slightly less and more volume with the shape and atoms relaxed, at 0 K", "program": "dft", "known_error": "In our tests of r²SCAN on nine mostly stiff crystals without moments, the gap's dE/d ln V was on average 1.0 eV from the measured one and its dE/dP 7 meV per GPa, though a soft crystal's error per GPa can be many times that."}, "notes": ["The slopes leave out spin–orbit coupling, which can change them.", "The remaining notes are on the crystal's structure and ground state.", "The gap in r²SCAN is typically 20 to 30% too narrow, by our tests."], "caution": "The crystal's structure or ground state is in some doubt; see the notes after the results.", "structure": {"cell": {"a": 3.395, "c": 25.241}, "sites": [["Hf", "3a", 0, 0, 0], ["Hf", "6c", 0, 0, 0.2219], ["N", "6c", 0, 0, 0.1322], ["N", "6c", 0, 0, 0.3781]], "relaxed_in": "r²SCAN", "starting_structure": "a calculated one from the Alexandria database"}, "values": {"gap_slope_with_pressure_meV_per_GPa": -10.0, "gap_slope_with_log_volume_eV": 2.18, "least_direct_gap_slope_with_log_volume_eV": 3.19, "hydrostatic_bulk_modulus_GPa": 219}, "measured": ["Measured on Hf3N4 (phase not stated): bulk modulus 227 GPa."], "ground_state": {"method": "r²SCAN", "program": "dft", "energy_above_hull_meV_per_atom": 79, "band_gap_eV": 1.45, "band_gap_with_spin_orbit_eV": 1.45, "magnetic_order": "none"}, "notes_on_the_results": {"notes": ["With 2% less and more volume (steps of 0.02 in ln V), and the shape and atoms relaxed, the pressure changes by +4.56 and −4.20 GPa, which is a bulk modulus of 219 GPa. Each 1% of volume changes a by 0.24% and c by 0.51%.", "The r²SCAN gap changes by −42 meV when squeezed and by +46 meV when stretched, so dE/d ln V is 2.18 eV and dE/dP is −10.0 meV per GPa.", "The least direct gap changes by −64 meV when squeezed and by +63 meV when stretched, so its dE/d ln V is 3.19 eV and its dE/dP is −14.6 meV per GPa.", "The remaining notes are on the crystal's structure and ground state.", "The crystal lies 79 meV per atom above another structure of this formula, one from OQMD in space group C2/m."]}, "run_times": {"this_property": ["r²SCAN relaxation in a fixed cell, 5 runs (7 atoms, 578 k-points): from 13 s (2 steps) to 22 s (4 steps) on 4 vCPUs (AMD EPYC), summing to 92 s.", "r²SCAN single point with band energies, 3 runs (7 atoms, 121 k-points, bands at 57 k-points): 7 to 9 s each on 4 vCPUs (AMD EPYC), summing to 23 s.", "Together these used 7.7 vCPU-minutes."]}}